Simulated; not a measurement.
{"formula": "ZnIn2Te3Se", "space_group": "P1", "property": "point defect", "of": {"defect": "Se vacancy"}, "method": {"name": "r²SCAN+rVV10 supercell at one k-point, searched from several starting structures in PBEsol, corrected for its size, and set against HSE06's band edges", "program": "VASP 6.6.1, with our DFT code for the band edges and the permittivity, and pydefect 0.10.1 for the correction", "known_error": "Seven anion vacancies' levels were 0.6 eV from measured ones on average; formation energies were 0.5 eV off for Schottky and Frenkel pairs, nearly all in halides, and a like calculation of neutral oxygen vacancies was 0.8 eV off."}, "notes": ["Charges from +2 to −4 were calculated, in a supercell of 49 atoms whose images lie 11.3 Å apart. There, at one mean-value k-point, away from Γ, VASP relaxed 19 defect structures with PBEsol, and then, with r²SCAN+rVV10, the best at each charge that the defect held. A relaxation stops, often at its first step in the second functional, once it is predicted to gain under 4 meV more in the first or 8 meV in the second, and that gain is counted. One that runs out of steps may have up to 50 meV left. The size correction (after Kumagai and Oba) uses a static permittivity of 11.1 to 11.8 by axis.", "The remaining notes are on the crystal's structure and ground state.", "The gap in r²SCAN+rVV10 is typically 20 to 30% too narrow, by our tests.", "With spin–orbit coupling a gap in r²SCAN+rVV10 is usually too narrow, so it needn't be nearer the real one than the gap without."], "caution": "Some of these results are doubtful; see the notes after them.", "values": {"host_band_gap_eV": 1.64, "stable_charges": [2, 0, -2], "further_charges_may_be_stable": true, "transition_levels": [{"charges": "+2/0", "above_valence_band_eV": 0.14, "below_conduction_band_eV": 1.51}, {"charges": "0/-2", "above_valence_band_eV": 1.44, "below_conduction_band_eV": 0.2}], "formation_energy_with_fermi_level_at_valence_band_top_eV": {"+2": 1.25, "+1": 1.78, "0": 1.52, "-1": 3.04, "-2": 4.4, "-3": 6.83}, "formation_energy_with_fermi_level_in_mid_gap_eV": 1.52, "growth_for_these_energies": {"favours_the_defect": "most", "chemical_potentials_from_elements_at_0_K_eV": {"Se": -0.82}, "in_equilibrium_with": ["the phases into which the crystal would decompose, in its place", "solid ZnIn₂Se₄ from the Materials Project", "solid ZnIn₂Te₄ from the Materials Project", "solid InTe (structure by analogy)", "solid ZnSe from the Materials Project"]}, "opposite_growth": {"chemical_potentials_from_elements_at_0_K_eV": {"Se": -0.46}, "in_equilibrium_with": ["the phases into which the crystal would decompose, in its place", "elemental Te", "solid ZnIn₂Se₄ from the Materials Project", "solid ZnIn₂Te₄ from the Materials Project"], "adds_to_formation_energy_eV": 0.36}, "capture_of_a_carrier": {"charge_before": 2, "captures": "electron", "zero_phonon_line_eV": 1.11, "relaxation_energy_eV": 0.84, "mean_phonon_energy_meV": 7, "huang_rhys_factor": 112.7, "classical_barrier_to_nonradiative_capture_eV": 0.02, "emission_peak_if_radiative_eV": null, "emission_width_at_300_K_eV": null}}, "structure": {"cell": {"a": 6.047, "b": 6.06, "c": 7.409, "alpha": 65.96, "beta": 65.98, "gamma": 89.43}, "sites": [["Zn", "1a", 0, 0, 0], ["In", "1a", 0.2355, 0.7572, 0.4841], ["In", "1a", 0.4818, 0.5195, 0.9975], ["Te", "1a", 0.393, 0.3567, 0.7263], ["Te", "1a", 0.6425, 0.1416, 0.2621], ["Te", "1a", 0.8585, 0.9348, 0.7283], ["Se", "1a", 0.0877, 0.6283, 0.247]], "relaxed_in": "r²SCAN+rVV10", "starting_structure": "a calculated one from the Open Quantum Materials Database"}, "ground_state": {"method": "r²SCAN+rVV10", "program": "our DFT code", "energy_above_hull_meV_per_atom": 9, "magnetic_order": "none"}, "notes_on_the_results": {"notes": ["Aligned by the mean electrostatic potential, HSE06's valence-band top lies 0.21 eV below r²SCAN+rVV10's, and its conduction-band bottom 0.18 eV above r²SCAN+rVV10's, whose gap is 1.25 eV with the supercell's settings. These values leave out spin–orbit coupling, which narrows the ground state's gap by 0.21 eV. Unless it is said below, a deep level stays put while those edges move, so its depth changes by that edge's shift.", "The level (+2/0) takes more than one electron at once (negative U), and there the charge +1 lies 0.40 eV higher. The level (0/−2) takes more than one electron at once, but there the charge −1 lies 0.08 eV higher, so near that a negative U isn't shown.", "At a charge of +2, its nearest Zn (at first 2.47 Å away) moves about 0.75 Å outwards, and its 2 nearest In (at first 2.63 Å away) move about 0.75 Å outwards. At a charge of 0, its nearest Zn (at first 2.47 Å away) moves about 0.75 Å outwards, and its 2 nearest In (at first 2.63 Å away) move about 0.5 Å inwards. At a charge of −2, its nearest Zn (at first 2.47 Å away) moves about 0.85 Å inwards, and its 2 nearest In (at first 2.63 Å away) move about 0.45 Å inwards.", "These energies put the crystal 9 meV per atom above its competing phases of other formulas, which is within the functional's error, so it is taken as level with them, which narrows the chemical potentials' range or fixes them.", "At a charge of +2 the defect can capture an electron from the conduction-band bottom, which frees 1.11 eV. The atoms then move, by 11.5 amu^½ Å in mass-weighted distance, and give 0.84 eV to phonons, so the emission peaks at 0.26 eV. Of that relaxation, 0.04 eV is the correction for the cell's size, mostly for the ions' polarisation beyond it. The motion and its forces are only those within the cell. By the forces that set off that motion, the phonons' mean energy is 7 meV, and so the Huang–Rhys factor is 113. That makes the band 0.19 eV wide at half its height in the cold, and 0.49 eV at 300 K. The two states' parabolas cross 0.02 eV up, which is the classical barrier to capture without light. Any error in HSE06's gap passes into these energies. This capture is at the level (+2/+1), 0.54 eV above the valence-band top and 1.11 eV below the conduction-band bottom. That isn't among the levels above, since the state at a charge of +1 misses being stable by 0.40 eV where it comes nearest. In that state, with one unpaired electron and 39% of the atoms' spin on one In, its nearest Zn (at first 2.47 Å away) moves about 0.7 Å outwards, and its 2 nearest In (at first 2.63 Å away) move by up to 0.5 Å outwards and 0.2 Å inwards. Stiff modes rule the phonons' mean energy, so the Huang–Rhys factor is a lower bound. By these energies so much of what the capture frees goes to phonons that it would hardly give light, so its peak and width are only for information. In our tests in GaN, this method's emission peaks were 0.15 to 0.9 eV too low.", "That near the valence-band top, and at so high a charge, (+2/0) may not lie in the gap at all, given the error of the correction for the cell's size. That near the conduction-band bottom, and at so high a charge, (0/−2) may not lie in the gap at all, given the error of the correction for the cell's size.", "With the Fermi level at the valence-band top, the formation energy is 9.34 eV at a charge of −4. By these runs that charge is never stable, and in a larger cell the defect may not keep it.", "At a charge of −3, where it isn't stable, the last carriers may be the band's own, which only so small a cell holds near the defect. The level (+2/0) lies inside r²SCAN's own valence band, and would leave the gap if it moved with that edge to HSE06's."]}, "run_times": {"this_property": ["Our DFT code, r²SCAN single point, 2 runs (7 atoms): 15 s (48 k-points) and 35 s (180 k-points) on 4 vCPUs (AMD EPYC).", "Our DFT code, r²SCAN single point with band energies (7 atoms, 48 k-points, bands at 196 k-points): 14 s on 16 vCPUs (AMD EPYC).", "Our DFT code, r²SCAN single point with band energies (7 atoms, 48 k-points, bands at 22 k-points): 16 s on 4 vCPUs (AMD EPYC).", "Our DFT code, HSE06 single point with band energies (7 atoms, 100 k-points, bands at 3 k-points): 2.4 min on 32 vCPUs (Intel Xeon).", "Our DFT code, r²SCAN single point with band energies (7 atoms, 100 k-points, bands at 4 k-points): 20 s on 4 vCPUs (Intel Xeon).", "Our DFT code, r²SCAN DFPT Γ-point phonons, permittivity and Born charges with their ground state (7 atoms, 120 k-points, 448-point k-mesh for the density and further k-points of its own for the field's response): 4.7 min on 16 vCPUs (Intel Xeon).", "pydefect, finite-size charge corrections, 24 runs: 2 to 3 s each on 4 vCPUs (AMD EPYC), summing to 57 s.", "Its runs, timed or not, include those on the perfect crystal, and any on an element, but not those behind its hull of competing phases."]}}